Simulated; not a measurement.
{"formula": "CaYbAsCl", "space_group": "R3m", "property": "optical response and colour of a metal", "method": {"name": "r²SCAN+rVV10", "program": "dft", "known_error": "In our tests on 21 metals, its reflectance near 633 nm missed the measured one by 4 percentage points in the median, but by 19 to 28 in copper, TiN and AuAl₂, and in an earlier test by 38 in VN."}, "notes": ["The spectrum is that of independent particles, without local fields or spin–orbit coupling. The free electrons' damping isn't calculated, but taken as 0.1 eV. The transitions between bands are smeared by 0.1 eV, and their lifetimes, which would smooth peaks and dips, are left out.", "A reflectance is a flat surface's at normal incidence, and the colour is that of its mirror reflection in daylight. They and ε are means over polarisations. The film is free-standing and has that mean ε, and the sunlight is AM1.5G. The sphere is far smaller than the wavelength, and a value for a range is a mean over photon energy.", "Correlation, which makes the electrons of a narrow f band heavier, is left out, so the real plasma energies are probably lower. r²SCAN+rVV10 misplaces the f levels of Yb, so the transitions from or to them are unreliable.", "The lowest plasmon is taken as the first energy at which ε₁ rises through zero with an ε₂ under 2, or under 5 if that zero is sharp. The strongest peak of energy loss can lie far higher. Over 8 eV ε₁ often grazes zero, so the plasmon can be many eV wide, and another zero could have counted. Its energy hasn't been tested against measurement.", "The remaining notes are on the crystal's structure and ground state.", "r²SCAN binds trivalent Yb too weakly, by about 0.6 eV for each Yb atom beyond its usual error, and divalent YbCl₂ by 0.4, in our tests against measurement."], "caution": "The crystal's structure or ground state is in some doubt; see the notes after the results.", "values": {"unscreened_plasma_energy_of_free_electrons_eV": 0.68, "least_unscreened_plasma_energy_over_polarisations_eV": 0.62, "polarisation_of_plasmon_and_onset": "across c", "lowest_plasmon_eV": 9.43, "interband_onset_eV": null, "reflectance_percent": {"450 nm": 24, "550 nm": 23, "633 nm": 20, "650 nm": 19}, "permittivity_at_633_nm": {"ε1": 6.4, "ε2": 1.9}, "interband_ε2": {"0.5 eV": 9.4, "0.75 eV": 6.1, "1 eV": 4.8, "1.25 eV": 2.7, "1.5 eV": 2.0, "2 eV": 2.0, "3 eV": 4.1, "5 eV": 4.6}, "colour_CIELAB": {"L*": 55, "a*": -3, "b*": -3, "C*": 4}, "sunlight_absorbed_by_an_opaque_piece_percent": 78, "daylight_through_a_10_nm_film_percent": 69, "width_of_hyperbolic_range_eV": 0.0, "absorption_of_a_small_sphere_in_water_um2_per_um3": {"400 to 700 nm": 8.0, "700 to 1350 nm": 5.1}, "mean_interband_ε2_from_800_to_2500_nm": 4.6}, "structure": {"cell": {"a": 4.193, "c": 19.752}, "sites": [["Ca", "3a", 0, 0, 0], ["Yb", "3a", 0, 0, 0.4849], ["As", "3a", 0, 0, 0.744], ["Cl", "3a", 0, 0, 0.2413]], "relaxed_in": "r²SCAN+rVV10", "starting_structure": "a calculated one from the Open Quantum Materials Database"}, "ground_state": {"method": "r²SCAN+rVV10", "program": "dft", "energy_above_hull_meV_per_atom": 57, "magnetic_order": "none"}, "notes_on_the_results": {"notes": ["The free electrons' plasma energy is 0.68 eV (0.7 across c and 0.6 along c). The plasmon is given for light polarised across c, where the crystal conducts best. That polarisation's ε₁ first rises through zero at 8.16 eV, but with an ε₂ of 3.1 that is too damped to count as a plasmon. With such a loss a zero counts only if its width is under a fifth of its energy, and this one's width is 1.91 eV. The lowest zero that is sharp, or has little loss, is the plasmon at 9.43 eV.", "Up to 8 eV, the mean ε₂ of the transitions between bands has local peaks of 6.9 at 4.4 eV, 6.6 at 5.8 eV and 5.7 at 7.1 eV. For light polarised across c, the ε₂ of the transitions between bands is already over 1 at 0.3 eV, the lowest energy that is looked at, so no onset is given. A clear window, in which it stays under 1 just above the plasmon, is looked for only where the plasmon lies under 5 eV.", "At 633 nm, depending on the polarisation, it reflects 22% across c and 17% along c, a contrast of 5 points.", "Between 0.5 and 5 eV, a small sphere of it in water absorbs with its most prominent peak at 1.04 eV, where its cross-section for each volume is 6.7 μm² per μm³ and ε is 3.5 + 4.8i for the polarisation that absorbs most. By 5 eV that cross-section has risen further, to 32. The sphere's plasmon needs ε₁ near −3.5 and a small ε₂.", "From 7.54 eV to 8 eV, the highest that is looked at, ε₁ is negative for one polarisation and positive for another, and that is the widest of several such stretches. But to count as hyperbolic it has to be larger in size than ε₂ in both, and no such range is 0.05 eV wide. Within that stretch it comes nearest at 7.92 eV, where ε is −0.75 + 3.5i across c and 0.64 + 2.9i along c.", "The remaining notes are on the crystal's structure and ground state.", "r²SCAN puts ytterbium's filled 4f states too high, which often closes a gap. In that functional the crystal's electrons nearly fill whole bands, so the real one may well be a semiconductor.", "Spin–orbit coupling takes the ground state's density of states at the Fermi level from 0.38 to 0.98 per eV per atom. So large a change may come from a sharp peak, and is then unreliable."]}, "run_times": {"this_property": ["r²SCAN+rVV10 single point with independent-particle optics (4 atoms, 784 k-points, 68 bands, k·p interpolation between the k-points): 85 s on 4 vCPUs (Intel Xeon)."]}}